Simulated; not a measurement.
{"formula": "BaSe", "space_group": "Fm-3m", "property": "the optical frequencies, with the atoms that move in each", "method": {"name": "lattice dynamics at Γ, starting from the crystal as relaxed in HSE06", "program": "our DFT code", "run_in": "HSE06", "as_run": ["Our DFT code calculated the vibrations at Γ by perturbation theory in HSE06, for the relaxed crystal."], "in_general": "The harmonic frequencies at the zone centre of the primitive cell are calculated in the ground state's own method and magnetic order, for a metal or an insulator. They leave out the longitudinal shift, anharmonicity and the rest of the zone, so they can't show that a crystal is stable. Against 15 or more crystals' measurements, r²SCAN's and HSE06's highest frequency was typically 2 or 3% off, more if soft. Our DFT code gives the force constants, or VASP the forces on displaced atoms, from which our own scripts take them. The scripts impose the crystal's symmetry and the acoustic sum rule, and find the modes."}, "notes": ["Our DFT code calculated the vibrations at Γ by perturbation theory in HSE06, for the relaxed crystal."], "values": {"lowest_optical_vibration_at_Γ_in_cm⁻¹": 105, "highest_vibration_at_Γ_without_the_longitudinal_shift_in_cm⁻¹": 105}, "structure": {"cell": {"a": 6.635}, "sites": [["Ba", "4a", 0, 0, 0], ["Se", "4b", 0.5, 0.5, 0.5]], "relaxed_in": "HSE06", "starting_structure": "a measured one from the Crystallography Open Database"}, "notes_on_the_results": {"notes": ["Optical vibrations at Γ in cm⁻¹: 105 (×3). Its kinetic energy is 63% Se and 37% Ba. In a polar crystal these are the transverse frequencies.", "Each element's frequency in cm⁻¹, if one of its atoms moved in every primitive cell, all in step, with the other atoms held, as a root mean square over sites and directions: Ba 63 and Se 83. The root mean square of all the frequencies at Γ, with the three acoustic ones as zero, is 74 cm⁻¹."]}, "run_times": {"this_calculation": ["Our DFT code, HSE06 DFPT Γ-point phonons with their ground state (2 atoms, 6×6×6 k-mesh): 41 s on 16 vCPUs (Intel Xeon)."]}}